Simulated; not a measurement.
{"formula": "MnPd8Ga2", "space_group": "C2/m", "property": "relaxed structure and formation energy", "method": {"name": "r²SCAN", "program": "dft", "known_error": "On magnetic metals in our tests, it missed measured formation enthalpies by 0.08 eV per atom and volumes by 2% on average. Its competing phases and elements may have used any of our builds. Put on one zero, their energies agreed within 0.13 meV per atom in nine of ten, but about one magnetic run in fifty ended in another state."}, "notes": ["A learned potential took the relaxation's first steps, and DFT finished it. No distortion of lower symmetry was looked for, except any that an order of spins or orbitals brings, so the crystal may be unstable against one.", "The hull is built from a list of measured and predicted phases of these elements, in the same method. Most of those were relaxed by a learned potential and then loosely by DFT, which in a few left the potential's cell as it was.", "In our tests the cohesive energies of 22 transition metals missed by 0.4 eV per atom on average, and a compound carries its elements' errors in proportion.", "The states at the Fermi level are averaged over about 0.1 eV.", "A label such as Pd1 counts that element's sites, in the structure's order.", "Our list of phases has no other structure of this formula, so none was compared.", "r²SCAN can give a metal moments that are too large, or that the real one lacks, and can choose the wrong order."], "values": {"formation_energy_eV_per_atom": -0.462, "energy_above_hull_meV_per_atom": 34, "cohesive_energy_eV_per_atom": 4.25, "band_gap_eV": 0.0, "states_at_fermi_level_per_eV_per_atom": 0.39, "unenhanced_sommerfeld_coefficient_mJ_per_K2_per_mol_of_atoms": 0.92, "density_g_per_cm3": 10.67, "volume_Å3_per_atom": 14.8, "magnetic_order": "antiferromagnetic", "kind_of_order_is_decided_in_this_method": true, "net_moment_μB_per_formula_unit": 0.0, "dimensions_of_bonding": 3, "is_polar": false, "nearest_neighbours_Å": {"Pd–Ga": 2.48, "Mn–Pd": 2.59}, "neighbours": {"Mn": "12 Pd at 2.59 to 2.89 Å [cuboctahedron]", "Pd1": "3 Ga (2 at 2.58 and 1 at 2.82 Å), 8 Pd at 2.73 to 2.99 Å and 1 Mn at 2.78 Å", "Pd2": "3 Ga (1 at 2.48 and 2 at 2.82 Å), 1 Mn at 2.59 Å and 8 Pd at 2.73 to 2.81 Å [cuboctahedron]", "Pd3": "3 Ga (1 at 2.60 and 2 at 2.63 Å), 7 Pd at 2.75 to 2.90 Å and 2 Mn at 2.89 Å", "Pd4": "1 Ga at 2.58 Å, 9 Pd at 2.73 to 2.94 Å and 2 Mn at 2.81 Å [cuboctahedron]", "Ga": "10 Pd at 2.48 to 2.82 Å"}, "shortest_distances_of_other_pairs_Å": {"Ga–Ga": 3.2, "Mn–Ga": 3.7}, "lowest_mixture_of_other_formulas": [{"formula": "Pd13Ga5", "space_group": "C2/m", "share_of_atoms": 0.654, "formation_energy_eV_per_atom": -0.558, "structure_is_from": "the Materials Project"}, {"formula": "MnPd3", "space_group": "I4/mmm", "share_of_atoms": 0.291, "formation_energy_eV_per_atom": -0.364, "structure_is_from": "the Materials Project"}, {"formula": "MnPd2", "space_group": "Pnma", "share_of_atoms": 0.054, "formation_energy_eV_per_atom": -0.454, "structure_is_from": "the Materials Project"}], "energy_above_that_mixture_meV_per_atom": 34}, "structure": {"cell": {"a": 13.572, "b": 4.075, "c": 6.276, "beta": 110.3}, "sites": [["Mn", "2a", 0, 0, 0], ["Pd", "4i", 0.104, 0, 0.4667], ["Pd", "4i", 0.177, 0, 0.9304], ["Pd", "4i", 0.3467, 0, 0.7819], ["Pd", "4i", 0.4598, 0, 0.2682], ["Ga", "4i", 0.284, 0, 0.3409]], "relaxed_in": "r²SCAN", "before_relaxation": {"source": "a calculated one from the Alexandria database", "space_group": "C2/m", "cell": {"a": 13.677, "b": 4.115, "c": 6.323, "beta": 110.28}, "sites": [["Mn", "2a", 0, 0, 0], ["Pd", "4i", 0.1034, 0, 0.4646], ["Pd", "4i", 0.1767, 0, 0.9291], ["Pd", "4i", 0.3477, 0, 0.785], ["Pd", "4i", 0.46, 0, 0.2673], ["Ga", "4i", 0.2839, 0, 0.3413]]}}, "notes_on_the_results": {"notes": ["The formation energy is relative to antiferromagnetic δ-Mn (lower in r²SCAN than its usual form), fcc Pd (ferromagnetic in r²SCAN, unlike the real metal; the moments lower that metal by about 10 meV per Pd atom) and α-Ga."]}, "run_times": {"relaxation_and_ground_state": ["The learned potential PET-OMat, first guess at the structure, which DFT may not use (11 atoms): 10 s on 4 vCPUs (AMD EPYC).", "r²SCAN single point (11 atoms, 72 k-points, spin-polarised): 13 s on 4 vCPUs (AMD EPYC).", "r²SCAN single point, 13 runs (spin-polarised): from 9 s (11 atoms, 360 k-points, light settings) to 51 s (22 atoms, 168 k-points, light settings) on 16 vCPUs (AMD EPYC), summing to 5.7 min.", "r²SCAN relaxation, 2 runs (spin-polarised): 23 s (11 atoms, 243 k-points, 5 steps) and 61 s (22 atoms, 288 k-points, 4 steps) on 16 vCPUs (AMD EPYC).", "r²SCAN single point with band energies (22 atoms, 288 k-points, bands at 232 k-points, spin-polarised): 1.9 min on 16 vCPUs (AMD EPYC).", "Together these used 2.4 vCPU-hours."]}}